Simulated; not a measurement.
{"material": "amorphous As₃₉Ge₂₄Se₃₇", "nominal_atomic_percent": {"As": 39.0, "Ge": 24.0, "Se": 37.0}, "how_its_cells_were_made": "A learned potential (a NEP) cooled 6 melts of about 99 atoms (starting temperature 1200 K) at 0.7 K/ps, under 0.3 GPa, and another, PET-MAD, annealed them. VASP, in r²SCAN+rVV10 without spin, then relaxed each glass's atoms and volume at 0 K. The melts were cooled under a load, which was chosen to bring six trial glasses near their measured densities. So fast a quench leaves more disorder than a real glass has, and the composition may really crystallise or unmix.", "cell": "Number 3 of 6. One cell's values scatter about the glass's.", "atoms_in_the_cell": {"As": 40, "Ge": 24, "Se": 38}, "structure": {"method": "A learned potential's quench, last relaxed in r²SCAN+rVV10 by our DFT code.", "cubic_cell_side_angstrom": 13.984, "positions_angstrom": {"As": [[3.95, 11.23, 10.32], [12.31, 11.15, 0.45], [8.94, 2.2, 11.83], [0.5, 12.3, 0.83], [3.02, 5.47, 6.6], [5.14, 9.88, 13.59], [0.7, 10.72, 4.48], [5.84, 2.1, 3.74], [3.68, 3.17, 4.27], [4.59, 2.78, 10.78], [5.63, 3.07, 13.0], [3.94, 11.7, 2.93], [3.3, 6.62, 8.81], [11.96, 1.4, 0.93], [5.77, 0.67, 7.37], [2.94, 10.8, 13.11], [6.33, 11.85, 0.41], [7.29, 5.27, 10.04], [8.92, 2.14, 5.62], [9.46, 3.43, 7.58], [8.03, 11.58, 11.29], [7.41, 3.06, 9.03], [8.05, 0.01, 6.6], [2.22, 0.54, 2.7], [6.17, 10.66, 2.53], [9.98, 5.17, 0.67], [3.04, 13.21, 13.21], [12.14, 2.19, 10.57], [4.24, 13.67, 1.52], [5.68, 3.12, 7.28], [2.93, 2.8, 1.94], [5.05, 0.11, 5.09], [12.1, 8.43, 10.58], [11.89, 5.64, 2.29], [7.12, 1.01, 13.0], [0.95, 4.2, 2.18], [2.72, 1.0, 5.09], [7.0, 3.59, 5.29], [13.93, 13.69, 2.7], [7.69, 4.35, 12.33]], "Ge": [[5.94, 10.32, 11.34], [13.75, 3.02, 0.3], [12.92, 11.59, 10.9], [4.42, 6.31, 12.41], [4.86, 10.77, 8.09], [11.88, 3.8, 3.93], [4.83, 5.19, 10.24], [4.68, 6.78, 5.32], [10.94, 10.39, 3.68], [1.72, 8.91, 5.91], [13.31, 4.77, 12.56], [9.95, 2.65, 0.08], [6.55, 7.27, 2.07], [2.25, 10.63, 1.43], [5.14, 8.24, 8.28], [2.12, 2.92, 11.06], [10.08, 6.75, 3.49], [11.29, 4.7, 6.26], [1.15, 11.54, 7.94], [13.52, 2.85, 8.61], [9.02, 9.52, 10.01], [1.7, 7.19, 13.85], [7.81, 10.21, 5.34], [10.75, 1.64, 8.59]], "Se": [[10.16, 8.35, 11.95], [10.2, 10.84, 5.84], [6.48, 8.2, 10.31], [3.22, 12.06, 6.82], [4.82, 5.85, 3.17], [8.5, 11.15, 13.61], [9.26, 13.81, 8.72], [1.17, 6.63, 5.58], [4.02, 9.07, 5.19], [12.55, 1.33, 7.04], [11.0, 12.27, 2.19], [8.12, 1.51, 1.16], [1.82, 2.17, 8.79], [11.76, 12.77, 12.63], [13.84, 9.65, 11.85], [11.53, 10.49, 9.29], [12.99, 9.22, 3.54], [6.45, 6.79, 13.57], [2.99, 5.18, 13.97], [10.83, 1.85, 3.11], [1.3, 9.19, 8.27], [13.0, 5.08, 7.89], [2.82, 8.04, 11.92], [0.16, 3.12, 4.18], [7.11, 11.28, 7.65], [8.34, 5.28, 2.51], [9.49, 8.83, 2.53], [13.28, 6.96, 13.51], [4.57, 13.38, 11.23], [11.31, 4.38, 11.26], [2.12, 8.26, 1.93], [10.32, 6.85, 5.86], [6.6, 7.05, 6.75], [1.15, 1.62, 12.88], [7.52, 12.16, 3.8], [0.57, 12.95, 9.81], [13.61, 12.01, 6.18], [0.96, 4.98, 10.83]]}}, "density": {"method": "The volume that VASP's r²SCAN+rVV10 gave after the learned potential's quench.", "known_error": "It was about 4% under the measured density in 32 chalcogenide glasses and films.", "g_per_cm3": 4.7}, "thermal_conductivity": {"method": "Calculated by the harmonic theory of Allen and Feldman, in r²SCAN+rVV10 without spin, by our plane-wave PAW DFT code. That relaxed the cell's atoms again at its volume, to 0.003 eV/Å, and found its force constants by perturbation theory, at 300 eV and Γ. They were interpolated to 4×4×4 wavevectors. The long-ranged forces of the Born charges are left out in this cell, where the filled and empty levels at that k-point, which may be a defect's, lie within 0.5 eV, and the levels there are smeared by 0.05 eV. A mode's diffusivity sums its couplings to the others by the heat flux, and we gave that sum's delta function a Gaussian's standard deviation of 0.43 meV, which is four spacings of the lower half of the modes. The modes have Bose–Einstein statistics, and the structure is frozen at every temperature. Anharmonicity, the long free paths of sound waves, any electrons' heat and a film's interfaces are left out.", "known_error": "It usually reads low, and it failed its check on changes. For about 35 chalcogenide glasses and films at room temperature, it gave a median of about 0.75 of the measured value, and 0.6 to 1.15 for eight in ten. Most bulk selenides read about 0.7, as did Ge₂Sb₂Te₅, the best-measured film, while one laboratory's films and two Te-rich glasses mostly read high. It followed the changes among bulk Ge–Ga–Se glasses, but among like tellurides it did worse than assuming none. Other temperatures are unchecked, and many such glasses soften or crystallise below 600 K.", "at_300_k_w_per_m_k": 0.177, "along_x_y_and_z_at_300_k_w_per_m_k": [0.201, 0.134, 0.195], "by_temperature_w_per_m_k": {"100 K": 0.158, "150 K": 0.168, "200 K": 0.173, "250 K": 0.176, "300 K": 0.177, "400 K": 0.178, "500 K": 0.179, "600 K": 0.179}}, "run_times": ["r²SCAN+rVV10 relaxation, perturbation theory and Allen–Feldman sums in our DFT code (102 atoms): 866 s on 16 vCPUs (AMD EPYC)."]}